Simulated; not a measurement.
{"formula": "BaMgMnTe3", "space_group": "Cmcm", "property": "infrared spectrum", "method": {"name": "r²SCAN+rVV10, from the harmonic vibrations at Γ and the Born charges, with those charges from Berry phases, and with the electronic permittivity in PBEsol+U (U = 3.9 eV on Mn)", "program": "dft", "known_error": "In our tests of r²SCAN on 200 measured infrared and Raman lines of 41 crystals, half of the frequencies were within 1.6% and nine in ten within 7%, soft ones worst, but no intensity was compared with a measurement; none of those tests was on a magnet."}, "notes": ["By symmetry, the optical modes are 5Ag + 4B1g + B2g + 5B3g, seen in Raman spectra alone; 6B1u + 6B2u + 4B3u, seen in infrared spectra alone; and 2Au, seen in neither.", "Only a few kinds of bond are examined in naming a mode's motion, so it may also stretch others.", "The magnetic order has less symmetry than the atoms, and the modes are averaged over its domains, so any splitting that it causes is left out.", "The lines are at their harmonic, transverse frequencies. Stability away from Γ wasn't calculated. Intensities are areas, averaged over directions and for a mole of the formula as it's written. A relative one has the largest as 100, and is null where symmetry forbids the line. Brackets give the direction of the field that is absorbed. Only the main shares of the kinetic energy are given.", "The values leave out spin–orbit coupling.", "The remaining notes are on the crystal's structure and ground state.", "Without a U, the gap in r²SCAN+rVV10 of a compound with moments on an open d shell can be several times too narrow.", "With spin–orbit coupling a gap in r²SCAN+rVV10 is usually too narrow, so it needn't be nearer the real one than the gap without.", "r²SCAN+rVV10 can choose the wrong magnetic order, or give one to a crystal that really has none."], "caution": "Some of these results are doubtful; see the notes after them.", "values": {"infrared_active_lines": 16, "strongest_line_cm-1": 135, "its_intensity_km_per_mol": 414, "total_intensity_km_per_mol": 1405, "highest_polar_longitudinal_frequency_cm-1": 241, "lines": [{"frequency_cm-1": 40, "symmetry": "B1u (∥ c)", "relative_intensity": 0, "raman_active": false, "kinetic_energy": "Te 64%, Ba 25%"}, {"frequency_cm-1": 42, "symmetry": "B1g", "relative_intensity": null, "raman_active": true, "kinetic_energy": "Te 53%, Ba 38%"}, {"frequency_cm-1": 49, "symmetry": "Ag", "relative_intensity": null, "raman_active": true, "kinetic_energy": "Te 50%, Ba 35%, Mn 15%"}, {"frequency_cm-1": 55, "symmetry": "B3g", "relative_intensity": null, "raman_active": true, "kinetic_energy": "Te 55%, Ba 42%"}, {"frequency_cm-1": 58, "symmetry": "Au", "relative_intensity": null, "raman_active": false, "kinetic_energy": "Te 92%"}, {"frequency_cm-1": 63, "symmetry": "B3g", "relative_intensity": null, "raman_active": true, "kinetic_energy": "Te 52%, Mn 24%, Ba 24%"}, {"frequency_cm-1": 68, "symmetry": "B1g", "relative_intensity": null, "raman_active": true, "kinetic_energy": "Te 81%, Mn 18%"}, {"frequency_cm-1": 68, "symmetry": "B2g", "relative_intensity": null, "raman_active": true, "kinetic_energy": "Te 100%"}, {"frequency_cm-1": 70, "symmetry": "B1u (∥ c)", "relative_intensity": 7, "raman_active": false, "kinetic_energy": "Te 70%, Ba 21%"}, {"frequency_cm-1": 71, "symmetry": "B3u (∥ a)", "relative_intensity": 0, "raman_active": false, "kinetic_energy": "Te 78%, Mn 18%"}, {"frequency_cm-1": 77, "symmetry": "B3g", "relative_intensity": null, "raman_active": true, "kinetic_energy": "Te 79%, Ba 19%"}, {"frequency_cm-1": 85, "symmetry": "B2u (∥ b)", "relative_intensity": 4, "raman_active": false, "kinetic_energy": "Te 82%"}, {"frequency_cm-1": 86, "symmetry": "Ag", "relative_intensity": null, "raman_active": true, "kinetic_energy": "Ba 51%, Te 42%"}, {"frequency_cm-1": 86, "symmetry": "B3u (∥ a)", "relative_intensity": 6, "raman_active": false, "kinetic_energy": "Ba 75%, Te 15%"}, {"frequency_cm-1": 87, "symmetry": "B1u (∥ c)", "relative_intensity": 9, "raman_active": false, "kinetic_energy": "Te 55%, Ba 31%"}, {"frequency_cm-1": 91, "symmetry": "B1g", "relative_intensity": null, "raman_active": true, "kinetic_energy": "Ba 61%, Te 34%"}, {"frequency_cm-1": 92, "symmetry": "B2u (∥ b)", "relative_intensity": 31, "raman_active": false, "kinetic_energy": "Ba 66%, Te 29%"}, {"frequency_cm-1": 105, "symmetry": "Ag", "relative_intensity": null, "raman_active": true, "kinetic_energy": "Te 91%"}, {"frequency_cm-1": 113, "symmetry": "B3g", "relative_intensity": null, "raman_active": true, "kinetic_energy": "Te 86%"}, {"frequency_cm-1": 124, "symmetry": "B2u (∥ b)", "relative_intensity": 2, "raman_active": false, "kinetic_energy": "Te 93%"}, {"frequency_cm-1": 129, "symmetry": "Ag", "relative_intensity": null, "raman_active": true, "kinetic_energy": "Te 94%"}, {"frequency_cm-1": 135, "symmetry": "B3u (∥ a)", "relative_intensity": 100, "raman_active": false, "kinetic_energy": "Mg 87%"}, {"frequency_cm-1": 136, "symmetry": "Au", "relative_intensity": null, "raman_active": false, "kinetic_energy": "Mg 92%"}, {"frequency_cm-1": 152, "symmetry": "B1u (∥ c)", "relative_intensity": 39, "raman_active": false, "kinetic_energy": "Mg 72%, Mn 15%"}, {"frequency_cm-1": 163, "symmetry": "B2u (∥ b)", "relative_intensity": 9, "raman_active": false, "kinetic_energy": "Mg 63%, Mn 24%"}, {"frequency_cm-1": 179, "symmetry": "B1u (∥ c)", "relative_intensity": 75, "raman_active": false, "kinetic_energy": "Mg 81%"}, {"frequency_cm-1": 191, "symmetry": "B1g", "relative_intensity": null, "raman_active": true, "kinetic_energy": "Mn 68%, Te 32%", "motion": "stretches Mn–Te"}, {"frequency_cm-1": 192, "symmetry": "B3u (∥ a)", "relative_intensity": 19, "raman_active": false, "kinetic_energy": "Mn 67%, Te 32%", "motion": "stretches Mn–Te"}, {"frequency_cm-1": 195, "symmetry": "B2u (∥ b)", "relative_intensity": 22, "raman_active": false, "kinetic_energy": "Mg 76%, Mn 18%"}, {"frequency_cm-1": 196, "symmetry": "Ag", "relative_intensity": null, "raman_active": true, "kinetic_energy": "Mn 76%, Te 23%", "motion": "stretches Mn–Te"}, {"frequency_cm-1": 206, "symmetry": "B3g", "relative_intensity": null, "raman_active": true, "kinetic_energy": "Mn 71%, Te 28%", "motion": "stretches Mn–Te"}, {"frequency_cm-1": 212, "symmetry": "B1u (∥ c)", "relative_intensity": 0, "raman_active": false, "kinetic_energy": "Mn 50%, Mg 30%, Te 20%", "motion": "stretches Mn–Te"}, {"frequency_cm-1": 234, "symmetry": "B2u (∥ b)", "relative_intensity": 15, "raman_active": false, "kinetic_energy": "Mg 52%, Mn 33%", "motion": "stretches Mn–Te"}]}, "structure": {"cell": {"a": 4.47, "b": 14.937, "c": 11.098}, "sites": [["Ba", "4c", 0, 0.2454, 0.25], ["Mg", "4a", 0, 0, 0], ["Mn", "4c", 0, 0.5301, 0.25], ["Te", "4c", 0, 0.9273, 0.25], ["Te", "8f", 0, 0.3665, 0.5525]], "relaxed_in": "r²SCAN+rVV10", "starting_structure": "a calculated one from the Open Quantum Materials Database"}, "ground_state": {"method": "r²SCAN+rVV10", "program": "dft", "energy_above_hull_meV_per_atom": 23, "magnetic_order": "antiferromagnetic"}, "notes_on_the_results": {"notes": ["Those differ slightly, which adds to the error of any difference between the runs, and can by itself fail a check.", "HSE06 gave no electronic permittivity. The response to a field didn't converge with the k-points of our usual mesh, and no finer one was run. So PBEsol stood in for HSE06, with a U of 3.9 eV on Mn. In our tests PBEsol+U's value was 8 to 34% above HSE06's in seven magnets, and 81% in one with a narrow gap, so it doesn't compare well with another crystal's in HSE06.", "The Born charges, as means over directions and each element's atoms, are 2.83 for Ba, 2.39 for Mg, 1.67 for Mn and −2.30 for Te. A line's dipole needn't follow from the mean Born charges, since their principal values run from 1.77 to 2.72 for Mg and from 1.17 to 2.06 for Mn.", "The remaining notes are on the crystal's structure and ground state.", "The ground state's band edges weren't searched for again with spin–orbit coupling, so its gap with that may be too wide."]}, "run_times": {"this_property": ["r²SCAN+rVV10 finite-difference Γ-point phonons with their ground state (24 atoms, 24 k-points, spin-polarised): 6.4 min on 16 vCPUs (AMD EPYC).", "r²SCAN+rVV10 single point with Berry-phase polarisation, 22 runs (24 atoms, 48 k-points, spin-polarised): 28 s to 2.8 min each on 16 vCPUs, summing to 26 min.", "HSE06 single point (24 atoms, 6 k-points, spin-polarised): 33 s on 16 vCPUs (AMD EPYC).", "HSE06 DFPT permittivity and Born charges with their ground state (24 atoms, 6 k-points, spin-polarised): 66 min on 32 vCPUs (Intel Xeon).", "PBEsol+U single point (24 atoms, 12 k-points, spin-polarised): 26 s on 4 vCPUs (AMD EPYC).", "PBEsol+U single point (24 atoms, 60 k-points, spin-polarised): 23 s on 16 vCPUs (Intel Xeon).", "PBEsol+U single point with band energies, 2 runs (24 atoms, 60 k-points, spin-polarised): 26 s (bands at 26 k-points) and 1.8 min (bands at 63 k-points) on 16 vCPUs.", "PBEsol+U DFPT permittivity and Born charges with their ground state (24 atoms, 6 k-points, spin-polarised): 5.7 min on 16 vCPUs (Intel Xeon).", "PBEsol+U DFPT permittivity and Born charges with their ground state (24 atoms, 24 k-points, further k-points of its own for the field's response, spin-polarised): 4.3 min on 16 vCPUs (AMD EPYC).", "Together these used 48 vCPU-hours."]}}